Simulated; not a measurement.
{"formula": "Li2AgPuCl8", "space_group": "P-1", "property": "electric field gradients and quadrupole couplings", "method": {"name": "r²SCAN+U (U = 1 eV on Pu)", "program": "dft", "known_error": "In our tests on 74 crystals, none a known magnet or with a U, 83 quadrupole couplings lay typically 10% from the measured ones, but small ones can be far off, and in four salts with nearly degenerate d orbitals Fe's Mössbauer splittings were mostly 1.6 to 3 times too large."}, "notes": ["The gradients are for atoms at rest. Vzz is the tensor's principal value of largest size. A coupling is the size of eQVzz/h, for the isotope's tabulated quadrupole moment Q (Stone, IAEA, INDC(NDS)-0833, 2021). A site's number counts its element's sites in the structure's order.", "Spin–orbit coupling is left out, which can move the gradients at and beside Pu. In our tests it moved some heavy elements' by next to nothing, and Bi's in Bi₂Se₃ by over half.", "The gradients are those of the magnetic state, whose order, uneven filling of the orbitals or slight distortion can give a site a gradient or an asymmetry that the structure's symmetry forbids. Where it makes a site's atoms differ, the largest is given. An NQR line leaves out the hyperfine field of that order, which would split it.", "The remaining notes are on the crystal's structure and ground state.", "r²SCAN+U can choose the wrong magnetic order, or give one to a crystal that really has none."], "caution": "Some of these results are doubtful; see the notes after them.", "values": {"sites": {"Li": {"Vzz_1e21_V_per_m2": 0.072, "asymmetry": 0.11, "isotope": "7Li", "quadrupole_coupling_size_MHz": 0.07, "highest_NQR_line_MHz": 0.035}, "Ag": {"Vzz_1e21_V_per_m2": -4.97, "asymmetry": 0.25}, "Pu": {"Vzz_1e21_V_per_m2": null}, "Cl1": {"Vzz_1e21_V_per_m2": -11.2, "asymmetry": 0.89, "Vzz_axis": "at 90° to its shortest bond (to Ag)", "isotope": "35Cl", "quadrupole_coupling_size_MHz": 22.1, "highest_NQR_line_MHz": 12.4}, "Cl2": {"Vzz_1e21_V_per_m2": -5.47, "asymmetry": 0.93, "Vzz_axis": "at 79° to its shortest bond (to Li)", "isotope": "35Cl", "quadrupole_coupling_size_MHz": 10.8, "highest_NQR_line_MHz": 6.13}, "Cl3": {"Vzz_1e21_V_per_m2": 6.24, "asymmetry": 0.56, "Vzz_axis": "towards a neighbouring Pu", "isotope": "35Cl", "quadrupole_coupling_size_MHz": 12.3, "highest_NQR_line_MHz": 6.48}, "Cl4": {"Vzz_1e21_V_per_m2": 17.6, "asymmetry": 0.32, "Vzz_axis": "towards a neighbouring Ag", "isotope": "35Cl", "quadrupole_coupling_size_MHz": 34.7, "highest_NQR_line_MHz": 17.6}}}, "structure": {"cell": {"a": 6.234, "b": 6.518, "c": 7.628, "alpha": 86.98, "beta": 87.78, "gamma": 79.84}, "sites": [["Li", "2i", 0.4612, 0.4562, 0.2398], ["Ag", "1a", 0, 0, 0], ["Pu", "1b", 0, 0, 0.5], ["Cl", "2i", 0.1953, 0.1573, 0.7502], ["Cl", "2i", 0.2465, 0.1702, 0.2759], ["Cl", "2i", 0.2697, 0.6487, 0.5088], ["Cl", "2i", 0.2884, 0.6849, 0.0017]], "relaxed_in": "r²SCAN+U (U = 1 eV on Pu)", "starting_structure": "a calculated one from the Alexandria database"}, "ground_state": {"method": "r²SCAN+U", "program": "dft", "energy_above_hull_meV_per_atom": 32, "magnetic_order": "antiferromagnetic"}, "notes_on_the_results": {"notes": ["In 10²¹ V/m², Vzz comes out as −30.4 (asymmetry 0.49) at Pu. That isn't given as a value, since the f shell may be partly filled, and this calculation can't be relied on for which of its orbitals are filled.", "By Löwdin's projections, Cl1's p orbital along the axis of Vzz holds 1.88 electrons, and the two across it 1.73 each on average; Cl3's p orbital along the axis of Vzz holds 1.73 electrons, and the two across it 1.86 each on average; Cl4's p orbital along the axis of Vzz holds 1.69 electrons, and the two across it 1.96 each on average. These counts move charge from anions to cations, so they compare only between sites with like neighbours, and to about 0.03 electron. In our tests such counts followed large changes of a gradient, but not always those of about 10%.", "Where the asymmetry is near 1, Vzz's sign and axis say little.", "The remaining notes are on the crystal's structure and ground state.", "The ground state's moments on plutonium are the spins alone, without the orbital moments that spin–orbit coupling brings. The real moments on plutonium, and their order, may be quite different, or they may vanish.", "The electrons with a U may settle in several states, and this is the lowest that a search found in this cell.", "The crystal has moments on Ag, which has no U, and in our tests on such compounds the gap in r²SCAN+U was typically a third of HSE06's."]}, "run_times": {"this_property": ["r²SCAN+U single point with electric field gradients (24 atoms, 72 k-points, spin-polarised): 94 s on 16 vCPUs (Intel Xeon).", "r²SCAN+U single point (24 atoms, 72 k-points, spin-polarised): 94 s on 16 vCPUs (Intel Xeon).", "Together these used 50 vCPU-minutes."]}}